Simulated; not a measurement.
{"formula": "TmIr2", "space_group": "Fd-3m", "property": "optical response and colour of a metal", "method": {"name": "r²SCAN", "program": "our DFT code", "known_error": "In our tests on 21 metals, its reflectance near 633 nm missed the measured one by 4 percentage points in the median, but by 19 to 28 in copper, TiN and AuAl₂, and in an earlier test by 38 in VN."}, "notes": ["The spectrum is that of independent particles, without local fields or spin–orbit coupling. The free electrons' damping isn't calculated, but taken as 0.1 eV. The transitions between bands are smeared by 0.1 eV, and their lifetimes, which would smooth peaks and dips, are left out.", "A reflectance is a flat surface's at normal incidence, and the colour is that of its mirror reflection in daylight. They and ε are means over polarisations. The film is free-standing and has that mean ε, and the sunlight is AM1.5G. The sphere is far smaller than the wavelength, and a value for a range is a mean over photon energy. The dip is the lowest clear local minimum from 390 to 750 nm, and its place is only rough.", "The 4f electrons of Tm are held in the core, so every transition from or to them is missing.", "The lowest plasmon is taken as the first energy at which ε₁ rises through zero with an ε₂ under 2, or under 5 if that zero is sharp. The strongest peak of energy loss can lie far higher. Over 8 eV ε₁ often grazes zero, so the plasmon can be many eV wide, and another zero could have counted. Its energy hasn't been tested against measurement.", "The remaining notes are on the crystal's structure and ground state.", "A real form can lie above another if it is made at high pressure or temperature. DFT can also misrank two forms, as r²SCAN puts rutile above anatase, and hcp Co above bcc.", "Tm is calculated as trivalent, with its 4f electrons held in the core, so their moment and levels are left out. Its PAW file is pslibrary's, regenerated with an added f projector that was set by agreement with VASP.", "The ground state's values with spin–orbit coupling are our DFT code's without it, plus the changes that VASP finds in r²SCAN, since our DFT code can't add it with our PAW files that hold 4f electrons in the core."], "caution": "The crystal's structure or ground state is in some doubt; see the notes after the results.", "values": {"unscreened_plasma_energy_of_free_electrons_eV": 2.75, "lowest_plasmon_eV": 15.7, "interband_onset_eV": null, "reflectance_percent": {"450 nm": 66, "550 nm": 67, "633 nm": 66, "650 nm": 65}, "permittivity_at_633_nm": {"ε1": -3.9, "ε2": 40}, "dip_in_reflectance": {"wavelength_nm": 720, "reflectance_percent": 61}, "interband_ε2": {"0.5 eV": 77, "0.75 eV": 75, "1 eV": 69, "1.25 eV": 49, "1.5 eV": 39, "2 eV": 38, "3 eV": 15, "5 eV": 6.6}, "plasmonic_quality_−ε1/ε2_at_633_nm": 0.1, "colour_CIELAB": {"L*": 85, "a*": 1, "b*": 0, "C*": 1}, "sunlight_absorbed_by_an_opaque_piece_percent": 34, "daylight_through_a_10_nm_film_percent": 13, "absorption_of_a_small_sphere_in_water_um2_per_um3": {"400 to 700 nm": 11, "700 to 1350 nm": 3.3}, "mean_interband_ε2_from_800_to_2500_nm": 61}, "structure": {"origin_choice": 2, "cell": {"a": 7.478}, "sites": [["Tm", "8a", 0.125, 0.125, 0.125], ["Ir", "16d", 0.5, 0.5, 0.5]], "relaxed_in": "r²SCAN", "starting_structure": "a measured one from the Crystallography Open Database"}, "ground_state": {"method": "r²SCAN", "program": "our DFT code", "energy_above_hull_meV_per_atom": 14, "magnetic_order_without_4f_moments": "none"}, "notes_on_the_results": {"notes": ["The mean ε₁ first rises through zero at 0.35 eV, but with an ε₂ of 113 that is too damped to count as a plasmon. The lowest zero that is sharp, or has little loss, is the plasmon at 15.70 eV.", "Up to 8 eV, the mean ε₂ of the transitions between bands has a local peak of 7.1 at 6.5 eV. It is already over 1 at 0.3 eV, the lowest energy that is looked at, so no onset is given. A clear window, in which it stays under 1 just above the plasmon, is looked for only where the plasmon lies under 5 eV.", "The absorption of a small sphere of it in water has no strong, clear peak between 0.5 and 5 eV, but rises to 81 μm² per μm³ by 5 eV. The sphere's plasmon needs ε₁ near −3.5 and a small ε₂.", "The remaining notes are on the crystal's structure and ground state.", "The crystal lies 14 meV per atom above another structure of this formula, one from OQMD in space group P6_3/mmc.", "Spin–orbit coupling takes the ground state's density of states at the Fermi level from 0.54 to 0.65 per eV per atom."]}, "run_times": {"this_property": ["Our DFT code, r²SCAN single point with independent-particle optics (6 atoms, 8×8×8 k-mesh, 62 empty bands): 2.9 min on 4 vCPUs (AMD EPYC)."]}}